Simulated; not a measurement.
{"formula": "YPt2ZnGa", "space_group": "I-4m2", "property": "optical response and colour of a metal", "method": {"name": "r²SCAN", "program": "dft", "known_error": "In our tests on 21 metals, its reflectance near 633 nm missed the measured one by 4 percentage points in the median, but by 19 to 28 in copper, TiN and AuAl₂, and in an earlier test by 38 in VN."}, "notes": ["The spectrum is that of independent particles, without local fields or spin–orbit coupling. The free electrons' damping isn't calculated, but taken as 0.1 eV. The transitions between bands are smeared by 0.1 eV, and their lifetimes, which would smooth peaks and dips, are left out.", "A reflectance is a flat surface's at normal incidence, and the colour is that of its mirror reflection in daylight. They and ε are means over polarisations. The film is free-standing and has that mean ε, and the sunlight is AM1.5G. The sphere is far smaller than the wavelength, and a value for a range is a mean over photon energy. The dip is the lowest clear local minimum from 390 to 750 nm, and its place is only rough.", "The lowest plasmon is taken as the first energy at which ε₁ rises through zero with an ε₂ under 2, or under 5 if that zero is sharp. The strongest peak of energy loss can lie far higher. Over 8 eV ε₁ often grazes zero, so the plasmon can be many eV wide, and another zero could have counted. Its energy hasn't been tested against measurement."], "values": {"unscreened_plasma_energy_of_free_electrons_eV": 5.66, "least_unscreened_plasma_energy_over_polarisations_eV": 5.07, "polarisation_of_plasmon_and_onset": "across c", "lowest_plasmon_eV": 13.54, "interband_onset_eV": null, "reflectance_percent": {"450 nm": 41, "550 nm": 54, "633 nm": 69, "650 nm": 68}, "permittivity_at_633_nm": {"ε1": -9.7, "ε2": 12}, "dip_in_reflectance": {"wavelength_nm": 490, "reflectance_percent": 40}, "interband_ε2": {"0.5 eV": 60, "0.75 eV": 52, "1 eV": 39, "1.25 eV": 28, "1.5 eV": 17, "2 eV": 11, "3 eV": 11, "5 eV": 6.1}, "plasmonic_quality_−ε1/ε2_at_633_nm": 0.83, "colour_CIELAB": {"L*": 79, "a*": 11, "b*": 16, "C*": 19}, "sunlight_absorbed_by_an_opaque_piece_percent": 33, "daylight_through_a_10_nm_film_percent": 44, "width_of_hyperbolic_range_eV": 0.0, "absorption_of_a_small_sphere_in_water_um2_per_um3": {"400 to 700 nm": 24, "700 to 1350 nm": 4.0}, "mean_interband_ε2_from_800_to_2500_nm": 39}, "structure": {"cell": {"a": 3.888, "c": 12.091}, "sites": [["Y", "2a", 0, 0, 0], ["Pt", "4e", 0, 0, 0.3888], ["Zn", "2c", 0, 0.5, 0.25], ["Ga", "2d", 0, 0.5, 0.75]], "relaxed_in": "r²SCAN", "starting_structure": "a calculated one from the Alexandria database"}, "ground_state": {"method": "r²SCAN", "program": "dft", "energy_above_hull_meV_per_atom": 41, "magnetic_order": "none"}, "notes_on_the_results": {"notes": ["The free electrons' plasma energy is 5.66 eV (5.9 across c and 5.1 along c). The plasmon is given for light polarised across c, where the crystal conducts best. That polarisation's ε₁ first rises through zero at 4.70 eV, but with an ε₂ of 5.5 that is too damped to count as a plasmon. The lowest zero that is sharp, or has little loss, is the plasmon at 13.54 eV. By axis, the lowest plasmons are: none under 8 eV (a zero at 4.70 eV is too damped) across c and 2.35 eV along c.", "Up to 8 eV, the mean ε₂ of the transitions between bands has a local peak of 11 at 3.1 eV. For light polarised across c, the ε₂ of the transitions between bands is already over 1 at 0.3 eV, the lowest energy that is looked at, so no onset is given. A clear window, in which it stays under 1 just above the plasmon, is looked for only where the plasmon lies under 5 eV.", "At 633 nm, by axis, ε is −9.0 + 15i across c and −11 + 5.5i along c. Depending on the polarisation, it reflects 64% across c and 78% along c, a contrast of 15 points by the unrounded values.", "Between 0.5 and 5 eV, a small sphere of it in water absorbs with its most prominent peak at 2.24 eV, where its cross-section for each volume is 35 μm² per μm³ and ε is −2.6 + 4.2i for the polarisation that absorbs most. By 5 eV that cross-section has risen further, to 67. The sphere's plasmon needs ε₁ near −3.5 and a small ε₂.", "From 2.35 eV to 3.58 eV, ε₁ is negative for one polarisation and positive for another, and that is the widest of several such stretches. But to count as hyperbolic it has to be larger in size than ε₂ in both, and no such range is 0.05 eV wide. Within that stretch it comes nearest at 2.43 eV, where ε is −2.5 + 8.4i across c and 1.7 + 5.4i along c."]}, "run_times": {"this_property": ["r²SCAN single point with independent-particle optics (5 atoms, 800 k-points, 400-point k-mesh for the optics, 82 bands, k·p interpolation between the k-points): 50 s on 4 vCPUs (AMD EPYC)."]}}